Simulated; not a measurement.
{"formula": "CsMgMnCl6", "space_group": "C2", "property": "electric field gradients and quadrupole couplings", "method": {"name": "r²SCAN+U+rVV10 (U = 1.7 eV on Mn)", "program": "dft", "known_error": "In our tests on 74 crystals, none a known magnet or with a U, 83 quadrupole couplings lay typically 10% from the measured ones, but small ones can be far off, and in four salts with nearly degenerate d orbitals Fe's Mössbauer splittings were mostly 1.6 to 3 times too large."}, "notes": ["The gradients are for atoms at rest. Vzz is the tensor's principal value of largest size. A coupling is the size of eQVzz/h, for the isotope's tabulated quadrupole moment Q (Stone, IAEA, INDC(NDS)-0833, 2021). A site's number counts its element's sites in the structure's order.", "The gradients are those of the magnetic state, whose order, uneven filling of the orbitals or slight distortion can give a site a gradient or an asymmetry that the structure's symmetry forbids. Where it makes a site's atoms differ, the largest is given. An NQR line leaves out the hyperfine field of that order, which would split it.", "The remaining notes are on the crystal's structure and ground state.", "In our tests on five chlorides and bromides, the gap in r²SCAN with a U was up to 1.5 eV too narrow.", "r²SCAN+U+rVV10 can choose the wrong magnetic order, or give one to a crystal that really has none."], "caution": "Some of these results are doubtful; see the notes after them.", "values": {"sites": {"Cs": {"Vzz_1e21_V_per_m2": -8.03, "asymmetry": 0.17, "isotope": "133Cs", "quadrupole_coupling_size_MHz": 0.666, "highest_NQR_line_MHz": 0.142}, "Mg": {"Vzz_1e21_V_per_m2": -0.68, "asymmetry": 0.95, "isotope": "25Mg", "quadrupole_coupling_size_MHz": 3.25, "highest_NQR_line_MHz": 0.866}, "Mn": {"Vzz_1e21_V_per_m2": -3.86, "asymmetry": 0.02, "isotope": "55Mn", "quadrupole_coupling_size_MHz": 30.8, "highest_NQR_line_MHz": 9.25}, "Cl1": {"Vzz_1e21_V_per_m2": 14.4, "asymmetry": 0.41, "Vzz_axis": "towards a neighbouring Mn", "isotope": "35Cl", "quadrupole_coupling_size_MHz": 28.4, "highest_NQR_line_MHz": 14.6}, "Cl2": {"Vzz_1e21_V_per_m2": 13.6, "asymmetry": 0.59, "Vzz_axis": "towards a neighbouring Mn", "isotope": "35Cl", "quadrupole_coupling_size_MHz": 27.0, "highest_NQR_line_MHz": 14.2}, "Cl3": {"Vzz_1e21_V_per_m2": -5.45, "asymmetry": 0.37, "Vzz_axis": "at 88° to its shortest bond (to Mg)", "isotope": "35Cl", "quadrupole_coupling_size_MHz": 10.8, "highest_NQR_line_MHz": 5.51}}}, "structure": {"cell": {"a": 6.513, "b": 10.634, "c": 7.801, "beta": 92.74}, "sites": [["Cs", "2a", 0, 0, 0], ["Mg", "2b", 0, 0.668, 0.5], ["Mn", "2b", 0, 0.3226, 0.5], ["Cl", "4c", 0.1339, 0.4814, 0.6741], ["Cl", "4c", 0.1773, 0.1734, 0.6675], ["Cl", "4c", 0.1901, 0.8054, 0.6963]], "relaxed_in": "r²SCAN+U+rVV10 (U = 1.7 eV on Mn)", "starting_structure": "a calculated one from the Alexandria database"}, "ground_state": {"method": "r²SCAN+U+rVV10", "program": "dft", "energy_above_hull_meV_per_atom": 52, "magnetic_order": "ferromagnetic", "kind_of_order_is_decided_in_this_method": false}, "notes_on_the_results": {"notes": ["By Löwdin's projections, Cl1's p orbital along the axis of Vzz holds 1.68 electrons, and the two across it 1.92 each on average; Cl2's p orbital along the axis of Vzz holds 1.70 electrons, and the two across it 1.92 each on average; Cl3's p orbital along the axis of Vzz holds 1.94 electrons, and the two across it 1.86 each on average. These counts move charge from anions to cations, so they compare only between sites with like neighbours, and to about 0.03 electron. In our tests such counts followed large changes of a gradient, but not always those of about 10%.", "Where the asymmetry is near 1, Vzz's sign and axis say little.", "The remaining notes are on the crystal's structure and ground state.", "The magnetic order is undecided, since the lowest states are too close to rank with confidence.", "The electrons with a U may settle in several states, and this is the lowest that a search found in this cell."]}, "run_times": {"this_property": ["r²SCAN+U+rVV10 single point with electric field gradients (9 atoms, 144 k-points, spin-polarised): 42 s on 16 vCPUs (Intel Xeon).", "r²SCAN+U+rVV10 single point (9 atoms, 144 k-points, spin-polarised): 40 s on 16 vCPUs (Intel Xeon).", "Together these used 22 vCPU-minutes."]}}